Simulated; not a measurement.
{"formula": "Ag4BiF10", "space_group": "I4/m", "property": "plasma frequency and Fermi velocity", "method": {"name": "r²SCAN", "program": "The DFT code and BoltzTraP2 26.3.1", "known_error": "In our tests on 28 metals, its plasma frequencies missed the measured ones by 13% in the median and were mostly too high, most of all in the magnets Fe and FeSn, at 1.7 and 2.6 times the measured."}, "notes": ["BoltzTraP2 interpolated the bands from 1155 irreducible k-points. The sums over the Fermi surface are at 300 K, without spin–orbit coupling. The plasma frequency is Drude's, unscreened. All electrons are taken to have one mean free path λ, which isn't calculated. Correlations that make electrons heavier are left out.", "These are the figures of the magnetic order that is given, and can change much with that order.", "The remaining notes are on the crystal's structure and ground state.", "Without a U, r²SCAN can turn an insulating oxide or halide with moments into a metal.", "r²SCAN can give a metal moments that are too large, or that the real one lacks, and can choose the wrong order."], "caution": "Some of these results are doubtful; see the notes after them.", "structure": {"cell": {"a": 8.682, "c": 5.5}, "sites": [["Ag", "8h", 0.1967, 0.4066, 0], ["Bi", "2a", 0, 0, 0], ["F", "4d", 0, 0.5, 0.25], ["F", "16i", 0.1193, 0.1808, 0.2524]], "relaxed_in": "r²SCAN", "starting_structure": "a calculated one from the Alexandria database"}, "values": {"plasma_frequency_eV": 0.62, "rms_fermi_velocity_1e5_m_per_s": 0.99, "resistivity_times_mean_free_path_1e-16_ohm_m2": 132, "lowest_plasma_frequency_eV": 0.56, "highest_plasma_frequency_eV": 0.73, "resistivity_times_mean_free_path_along_best_axis_1e-16_ohm_m2": 98.4, "resistivity_times_mean_free_path_along_worst_axis_1e-16_ohm_m2": 160, "spin_polarisation_of_current_percent": -100}, "ground_state": {"method": "r²SCAN", "program": "dft", "energy_above_hull_meV_per_atom": 66, "magnetic_order": "ferromagnetic"}, "notes_on_the_results": {"notes": ["The plasma frequency is 0.56 eV in the ab plane and 0.73 along c, with a root mean square of 0.62.", "The resistivity times λ is 160 × 10⁻¹⁶ Ω m² in the ab plane and 98.4 along c, with a harmonic mean of 132.", "The mean plasma frequency is 0.00 eV for the majority spin and 0.62 eV for the minority spin, which add in squares. In these sums the two spins have 0.00 and 0.21 states per eV and atom. With one relaxation time, the current's spin polarisation is 100%, in favour of the minority spin.", "In this method it has few carriers, whose number rests on a slight overlap of the bands, so these figures are only rough."]}, "run_times": {"this_property": ["r²SCAN single point with band energies, 9 runs (15 atoms, 648 k-points, spin-polarised): from 21 s (bands at 168 k-points) to 39 s (bands at 56 k-points) on 16 vCPUs, summing to 4.2 min.", "BoltzTraP2, band interpolation and Boltzmann transport, 4 runs (15 atoms): from 5 s (9 bands, 56 irreducible k-points) to 14 s (10 bands, 1,155 irreducible k-points) on 4 vCPUs, summing to 32 s.", "Together these used 69 vCPU-minutes."]}}